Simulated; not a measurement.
{"material": "amorphous Mg₂Nd₂O₅ on GaAs", "family": "amorphous insulators on silicon, germanium and other cubic channels", "design": {"channel": "GaAs", "host": "Mg", "guest": "Nd", "share": 0.5, "nitrogen": 0}, "what": "one cell of amorphous Mg₂Nd₂O₅", "formula": "Mg24Nd24O60", "method": "Quenched from the melt with the learned potential PET-MAD, which also gave the vibrations, and relaxed with its cell in r²SCAN (our DFT code). The gap with vibrations is from one snapshot, so its difference from the gap at rest is noisy. A gap is at Γ. It passes over one filled level for every 20 anions, and up to as many empty ones that are spread over fewer than ten atoms. The optical permittivity is from r²SCAN in VASP.", "check_against_measurements": {"summary": "This method failed its check, against internal photoemission from one group on 12 channels and photoemission from seven groups on silicon. Between channels, a change in the insulator's conduction edge over the channel's valence edge was 0.68 eV off (root mean square), where 0.5 was allowed and predicting no change gives 0.70. A change of insulator was 0.69 eV off for electrons, against 0.64, and 0.87 for holes, against 0.92. Without silica, both were about twice as far off as predicting no change. Against internal photoemission, the conduction edges of insulators other than silica lay 0.5 eV too low on silicon, on average, and 0.5 eV too high on germanium. Barriers for holes were 0.7 eV too high on average, and Al₂O₃'s and HfO₂'s on silicon 0.9 to 2.3 eV too high. Nine of the alloy channels weren't compared, SiGe among them. The channel's gap, which the barrier for electrons subtracts, is unchecked, as are the density, the permittivity and the bonds.", "properties": {}}, "known_limit": "Where our DFT code holds a lanthanide's 4f shell in the core, it uses pslibrary's PAW files with an added f projector. That projector was set by agreement with VASP, so a repeat in VASP isn't wholly independent.", "caveats": ["The learned potential treated Nd as La. DFT has Nd with its 4f shell in the core, so the edges leave out any 4f levels.", "By our own rule, a cell is partly crystallised if its cations' strongest Bragg peak is over half a perfect crystal's. Glassy ones have 0.15 to 0.4 of it, and some lie between.", "The hybrid's gaps of these glasses can miss those of real films by about 2 eV either way. Silica's is 9.9 eV against a measured 8.9 (Afanas'ev and Stesmans, 2000)."], "quench_ps": 14.1, "partly_crystallised": false, "density_g_cm3": 5.466, "optical_permittivity_zz": 3.748, "gap_ev": {"r2scan": 3.709, "hse06": 4.63, "dielectric_dependent_pbe0": 5.507, "dielectric_dependent_pbe0_with_vibrations": 5.325}, "cations": {"Mg": {"anions_around": 4.75, "median_bond_angstrom": 2.037}, "Nd": {"anions_around": 6.708, "median_bond_angstrom": 2.43}}, "largest_force_left_ev_angstrom": 0.039, "structure_from_learned_potential": {"lattice_angstrom": [[11.744, 0.0, 0.0], [0.0, 11.744, 0.0], [0.0, 0.0, 11.744]], "sites_fractional": [["O", 0.1152, 0.5386, 0.7906], ["Mg", 0.6654, 0.7936, 0.9432], ["O", 0.4097, 0.238, 0.9116], ["O", 0.2424, 0.7415, 0.1628], ["Mg", 0.7797, 0.3412, 0.5284], ["Mg", 0.8244, 0.098, 0.5452], ["O", 0.7535, 0.2293, 0.1953], ["Nd", 0.6676, 0.0418, 0.084], ["Mg", 0.6375, 0.1875, 0.312], ["O", 0.6917, 0.0263, 0.2757], ["O", 0.9624, 0.3715, 0.1735], ["Nd", 0.8817, 0.2512, 0.0242], ["Mg", 0.6165, 0.3687, 0.7051], ["Nd", 0.9673, 0.6979, 0.2385], ["O", 0.5565, 0.9109, 0.9973], ["O", 0.7159, 0.4553, 0.1017], ["Mg", 0.4258, 0.0697, 0.2677], ["Mg", 0.0442, 0.4622, 0.0631], ["O", 0.214, 0.4979, 0.5269], ["O", 0.0041, 0.1259, 0.2763], ["O", 0.6585, 0.465, 0.5725], ["O", 0.2641, 0.0212, 0.986], ["O", 0.8019, 0.7901, 0.589], ["O", 0.0352, 0.8688, 0.134], ["O", 0.99, 0.6087, 0.5117], ["Mg", 0.2508, 0.5637, 0.6756], ["Nd", 0.2857, 0.1967, 0.0672], ["Nd", 0.6018, 0.8598, 0.6746], ["O", 0.7921, 0.7299, 0.0442], ["O", 0.8317, 0.4459, 0.3853], ["O", 0.1974, 0.9525, 0.7388], ["O", 0.4942, 0.1637, 0.1398], ["O", 0.2115, 0.4345, 0.0505], ["Mg", 0.0082, 0.0329, 0.1367], ["Nd", 0.0458, 0.4181, 0.4348], ["Nd", 0.2751, 0.535, 0.2269], ["Nd", 0.5479, 0.1445, 0.5798], ["O", 0.775, 0.7031, 0.3284], ["O", 0.5284, 0.8213, 0.4878], ["O", 0.1589, 0.7235, 0.6462], ["Nd", 0.3221, 0.8499, 0.5848], ["O", 0.3999, 0.6394, 0.6365], ["Mg", 0.2098, 0.1007, 0.6233], ["Nd", 0.6565, 0.6301, 0.178], ["O", 0.3748, 0.0579, 0.6244], ["O", 0.2594, 0.111, 0.2805], ["O", 0.8848, 0.9912, 0.4287], ["O", 0.1997, 0.2041, 0.7677], ["Nd", 0.775, 0.0855, 0.7933], ["Mg", 0.2318, 0.5293, 0.9162], ["O", 0.6097, 0.4424, 0.8534], ["Nd", 0.5652, 0.3188, 0.0139], ["Mg", 0.1368, 0.7627, 0.0372], ["Mg", 0.0756, 0.2581, 0.2074], ["O", 0.19, 0.3457, 0.2844], ["O", 0.4591, 0.3309, 0.6369], ["Mg", 0.8428, 0.1152, 0.3145], ["Nd", 0.4123, 0.7976, 0.0759], ["O", 0.6883, 0.0037, 0.5681], ["Mg", 0.1478, 0.6603, 0.456], ["O", 0.3366, 0.4757, 0.8019], ["O", 0.29, 0.7482, 0.4134], ["Nd", 0.9983, 0.8882, 0.5552], ["Nd", 0.4659, 0.5061, 0.5169], ["O", 0.5781, 0.0397, 0.7635], ["O", 0.9467, 0.1932, 0.8485], ["O", 0.7162, 0.2397, 0.6638], ["Nd", 0.4686, 0.6276, 0.823], ["Mg", 0.8171, 0.7652, 0.7524], ["O", 0.6626, 0.7005, 0.7951], ["O", 0.7856, 0.8881, 0.8574], ["Mg", 0.8081, 0.3834, 0.2352], ["O", 0.0547, 0.7957, 0.3807], ["O", 0.7599, 0.2054, 0.4325], ["O", 0.1522, 0.2243, 0.5098], ["Mg", 0.0275, 0.6125, 0.668], ["Mg", 0.013, 0.6351, 0.8906], ["Nd", 0.3968, 0.0265, 0.8318], ["Mg", 0.901, 0.8595, 0.9902], ["Mg", 0.3477, 0.3115, 0.7716], ["Mg", 0.1177, 0.1084, 0.3965], ["O", 0.2691, 0.6985, 0.9226], ["O", 0.4921, 0.1661, 0.3867], ["O", 0.9286, 0.3868, 0.6019], ["Nd", 0.0322, 0.3402, 0.7547], ["Mg", 0.1882, 0.7946, 0.8021], ["O", 0.1694, 0.9809, 0.4911], ["O", 0.9307, 0.0415, 0.6654], ["Nd", 0.7982, 0.6, 0.508], ["O", 0.4784, 0.6717, 0.235], ["O", 0.4117, 0.9076, 0.2509], ["O", 0.4087, 0.4413, 0.3455], ["O", 0.4238, 0.8358, 0.7671], ["Mg", 0.4411, 0.7787, 0.3526], ["Nd", 0.7663, 0.5429, 0.9119], ["O", 0.6963, 0.1989, 0.9525], ["O", 0.0838, 0.1706, 0.0603], ["O", 0.9373, 0.4284, 0.9299], ["Nd", 0.0872, 0.0502, 0.8685], ["O", 0.0457, 0.8106, 0.8957], ["O", 0.8752, 0.0274, 0.0357], ["Nd", 0.2027, 0.889, 0.2888], ["Nd", 0.3184, 0.276, 0.4096], ["Nd", 0.7147, 0.8851, 0.4072], ["O", 0.1051, 0.5727, 0.31], ["O", 0.5578, 0.6675, 0.0054], ["O", 0.0398, 0.6251, 0.0527], ["O", 0.8987, 0.6288, 0.773]]}, "structure_after_r2scan": {"lattice_angstrom": [[11.375, 0.471, -0.378], [0.471, 11.619, 0.02], [-0.378, 0.02, 11.536]], "sites_fractional": [["O", 0.1213, 0.5262, 0.7859], ["Mg", 0.6652, 0.7957, 0.9676], ["O", 0.3986, 0.2213, 0.8958], ["O", 0.2515, 0.7362, 0.1751], ["Mg", 0.7374, 0.3566, 0.4994], ["Mg", 0.8164, 0.1295, 0.5417], ["O", 0.7587, 0.199, 0.1709], ["Nd", 0.652, 0.0596, 0.0567], ["Mg", 0.6213, 0.1764, 0.289], ["O", 0.6967, 0.0052, 0.254], ["O", 0.9577, 0.343, 0.2354], ["Nd", 0.8811, 0.2672, 0.0301], ["Mg", 0.6096, 0.3756, 0.6988], ["Nd", 0.9436, 0.7291, 0.2414], ["O", 0.532, 0.916, 0.0021], ["O", 0.7035, 0.4322, 0.1052], ["Mg", 0.4264, 0.0573, 0.2544], ["Mg", 0.0477, 0.4564, 0.143], ["O", 0.2292, 0.4942, 0.5055], ["O", 0.0219, 0.0777, 0.2466], ["O", 0.6406, 0.4853, 0.5774], ["O", 0.2344, 0.0301, 0.9882], ["O", 0.8521, 0.7756, 0.6317], ["O", 0.0419, 0.859, 0.1195], ["O", 0.9956, 0.5909, 0.5225], ["Mg", 0.2473, 0.5555, 0.6747], ["Nd", 0.2895, 0.2289, 0.0667], ["Nd", 0.6249, 0.8669, 0.6984], ["O", 0.8149, 0.7252, 0.0584], ["O", 0.7501, 0.4746, 0.3626], ["O", 0.1792, 0.9435, 0.7443], ["O", 0.5003, 0.1657, 0.1427], ["O", 0.3578, 0.4291, 0.0554], ["Mg", 0.0726, 0.0342, 0.0865], ["Nd", 0.0412, 0.4221, 0.4185], ["Nd", 0.2941, 0.5344, 0.2156], ["Nd", 0.5327, 0.1383, 0.5923], ["O", 0.7729, 0.7206, 0.3481], ["O", 0.5481, 0.8237, 0.5045], ["O", 0.1488, 0.7287, 0.6475], ["Nd", 0.317, 0.8484, 0.6008], ["O", 0.3848, 0.6454, 0.6419], ["Mg", 0.1999, 0.1241, 0.599], ["Nd", 0.6645, 0.5987, 0.2178], ["O", 0.3612, 0.0637, 0.639], ["O", 0.2668, 0.1315, 0.2468], ["O", 0.898, 0.0184, 0.4356], ["O", 0.1717, 0.2414, 0.7285], ["Nd", 0.7809, 0.0989, 0.7943], ["Mg", 0.2575, 0.5227, 0.9295], ["O", 0.606, 0.4533, 0.847], ["Nd", 0.54, 0.3457, 0.9919], ["Mg", 0.1451, 0.7329, 0.0401], ["Mg", 0.0976, 0.2246, 0.2287], ["O", 0.1959, 0.3611, 0.2326], ["O", 0.448, 0.3287, 0.6178], ["Mg", 0.8467, 0.0919, 0.2829], ["Nd", 0.4184, 0.7859, 0.0932], ["O", 0.7071, 0.01, 0.5831], ["Mg", 0.1422, 0.6614, 0.4619], ["O", 0.3542, 0.473, 0.8027], ["O", 0.2925, 0.7447, 0.4252], ["Nd", 0.005, 0.8984, 0.5806], ["Nd", 0.4459, 0.5155, 0.5056], ["O", 0.5791, 0.0469, 0.7774], ["O", 0.9175, 0.2494, 0.8355], ["O", 0.7071, 0.2431, 0.6394], ["Nd", 0.4722, 0.6363, 0.8239], ["Mg", 0.8418, 0.7455, 0.7992], ["O", 0.6719, 0.7031, 0.8169], ["O", 0.774, 0.8948, 0.8736], ["Mg", 0.7876, 0.3445, 0.2585], ["O", 0.0466, 0.803, 0.3928], ["O", 0.7544, 0.2241, 0.3951], ["O", 0.1319, 0.2279, 0.4555], ["Mg", 0.013, 0.6407, 0.6831], ["Mg", 0.0163, 0.5731, 0.9133], ["Nd", 0.3921, 0.0178, 0.8474], ["Mg", 0.9185, 0.87, 0.9837], ["Mg", 0.3356, 0.3118, 0.7547], ["Mg", 0.0496, 0.0902, 0.413], ["O", 0.288, 0.7067, 0.9271], ["O", 0.4942, 0.1377, 0.39], ["O", 0.8984, 0.3893, 0.5533], ["Nd", 0.9935, 0.3761, 0.7282], ["Mg", 0.1711, 0.7896, 0.8118], ["O", 0.1667, 0.9849, 0.494], ["O", 0.9468, 0.0723, 0.6701], ["Nd", 0.7953, 0.5991, 0.5241], ["O", 0.483, 0.6501, 0.2654], ["O", 0.4072, 0.8982, 0.2619], ["O", 0.4231, 0.4167, 0.3385], ["O", 0.4444, 0.8375, 0.7657], ["Mg", 0.447, 0.774, 0.3721], ["Nd", 0.7532, 0.5459, 0.9407], ["O", 0.6935, 0.2083, 0.9392], ["O", 0.0867, 0.2121, 0.0528], ["O", 0.9363, 0.4562, 0.9981], ["Nd", 0.0809, 0.101, 0.8407], ["O", 0.0187, 0.7548, 0.8837], ["O", 0.9363, 0.0411, 0.9665], ["Nd", 0.1934, 0.8872, 0.296], ["Nd", 0.3207, 0.2712, 0.3881], ["Nd", 0.7084, 0.9011, 0.4176], ["O", 0.0658, 0.5703, 0.2787], ["O", 0.5731, 0.6635, 0.0262], ["O", 0.1363, 0.5634, 0.0441], ["O", 0.8881, 0.5743, 0.7791]]}, "run_times": ["r²SCAN and HSE06 on the channel's crystal in our DFT code (8 atoms): 46 s on 16 vCPUs (Intel Xeon).", "melt, quench and vibrations of the glass with PET-MAD, 6 runs (108 atoms): 1,228 to 2,062 s each on 4 vCPUs (AMD EPYC, Intel Xeon).", "r²SCAN relaxation of the glass in our DFT code, 6 runs (108 atoms): 171 to 742 s each on 16 vCPUs (AMD EPYC, Intel Xeon).", "levels of the glass in our DFT code, once with HSE06 and twice with dielectric-dependent PBE0, 6 runs (108 atoms): 230 to 869 s each on 16 vCPUs (AMD EPYC, Intel Xeon).", "melt and quench of the insulator on the channel with PET-MAD, 10 runs (235 atoms): 1,196 to 2,361 s each on 16 vCPUs (AMD EPYC).", "r²SCAN relaxation of the stack in our DFT code, 10 runs (235 atoms): 392 to 679 s each on 16 vCPUs (AMD EPYC, Intel Xeon)."]}